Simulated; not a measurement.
{"fragment": "MoO(NH2)Cl4", "formula": "MoH2NOCl4", "face": "β-Mo₂N(001)", "about": "Part of a network of reactions for the thermal atomic layer deposition of Mo2N on itself. The slab was cut from the crystal at rev-vdW-DF2's lattice (a = 4.244, c = 7.987 Å), and is 10.3 Å thick, with its lowest 67% of atoms held and Mo and N outermost. In rev-vdW-DF2 it had the lowest surface energy of 12 endings with the film's own formula, of 8 low-index faces that aren't polar, each in its smallest cell. In rev-vdW-DF2's tests of this slab with Cl, CO and an adatom, a finer k-mesh than the energies' moved an energy of adsorption by up to 0.03 eV (1.3%), a wider cell (where the site was the same) by 0.01 eV (0.4%), and more held layers by 0.01 eV (0.6%), where the percentages are of those energies' mean size. In rev-vdW-DF2 3.5% of the bulk crystal's phonon modes are imaginary, down to 125i cm⁻¹, so it may distort, though this slab didn't. By that functional's static energies this ending would take up more N wherever the film is stable, so a lone fragment here binds to a face that would probably be partly covered. Vibrations are taken on a rigid slab, so by the reduced mass the stretch of a bond to one of its N, other than H's, can be a quarter or more too low. The film is taken to be this form of the crystal, though it may grow in another, or be amorphous.", "method": "Plane-wave PAW DFT. rev-vdW-DF2 made the structures and vibrations, from starts that learned potentials proposed, and r²SCAN+rVV10, optB88-vdW and RPBE are single points on those structures. optB88-vdW is close kin to rev-vdW-DF2, so their agreement shows little, and RPBE has no dispersion, so it binds large fragments too weakly. A star marks what is adsorbed. Each fragment is alone in its cell on a clean face, where a film that grows is crowded and rough. Energies are electronic, with no zero-point energy unless they say so. The slab is Mo72N36, with its lowest 72 atoms held, in a cell of 1.08 nm² by 27.5 Å, with a dipole correction. Its k-mesh is 2×2 shifted for structures and 3×3 shifted for energies, which are extrapolated from a Gaussian smearing of 0.2 eV. Each energy had a search for lower electronic states. rev-vdW-DF2's also tested for a magnet, and the other methods have spin only where it found one. Free molecules and solids were relaxed in rev-vdW-DF2 too, in cells and meshes of their own, and each method has one cutoff for them and the slab. Atoms count as bonded within 1.22 times the sum of their covalent radii plus 0.1 Å, and hollows of different stacking aren't told apart. Wavenumbers are with the slab held still, so by the reduced mass the stretch of a bond to one of its atoms is too low, by up to about half where that atom is much the lighter.", "search": "The learned potential PET-MAD relaxed 112 starts, which were made by docking it at random sites. It then tried 96 changes to the lowest. Another learned potential relaxed 144 more starts. DFT relaxed 5 of the proposed structures.", "known_errors": ["Against 9 binding energies of H, O and small molecules on Ru, Rh and Ir, derived from measurements, the mean absolute error was 0.33 eV (29% of the mean size) in rev-vdW-DF2, 0.49 (43%) in r²SCAN+rVV10, 0.33 (29%) in optB88-vdW and 0.29 (25%) in RPBE. In rev-vdW-DF2, all of them were too strong. RPBE's error is mostly that of NH₃ and two alkanes, which it binds too weakly or not at all. In rev-vdW-DF2, 7 differences between them of over 0.2 eV (0.61 on average) were 25% off, and 100% had the right sign. So rev-vdW-DF2 missed our pass mark (0.2 eV and 25%, with differences under 50% off and 85% right in sign). Trends between faces are barely tested. No measured case had a halogen, a precursor or a large ligand, or was on Mo or a compound.", "In all 26 whole reactions that were checked against tabulated enthalpies (of metal halides, carbonyls and RuO₄), all four methods put the way from the gaseous precursor to the film too far uphill, by a mean 1.6 to 1.9 eV a molecule (47% to 57% of the mean size). Their spread doesn't show this error, and how it's shared among the steps is unknown.", "A random 75 early fragments were searched again, about three times as hard and from another seed. In rev-vdW-DF2 that found a state over 0.1 eV lower (3% of a mean formation energy) in 6 of them, by at most 0.8 eV. The larger ones among them had had about 50 to 65 starts on PET-MAD, where later ones have 112."], "first_starts_that_became_something_else_on_PET-MAD": {"MoO(NH2)Cl2* + 2 Cl*": 47, "MoO(NH2)Cl3* + Cl*": 26, "MoO(NH2)Cl* + 3 Cl*": 20, "MoOCl3* + NH2* + Cl*": 5, "others": 5}, "formation_energy_eV": {"reaction": "Mo(solid) + 4 HCl(g) + NH3(g) + H2O(g) → MoO(NH2)Cl4* + 3.5 H2(g)", "rev-vdW-DF2": -6.33, "r²SCAN+rVV10": -7.21, "optB88-vdW": -6.81, "RPBE": -3.26, "range": "3.95 eV, 67% of their mean size (0.88 eV without RPBE)", "signs": "agree"}, "in_rev-vdW-DF2": {"bonded": "Mo to 3 Mo; Cl to 1 Mo (×3); N to 1 Mo; O to 4 Mo", "bonds_to_the_slab_Å": {"Mo1–Mo(s)": [2.65, 2.9, 3.38], "Cl3–Mo(s)": [2.44], "Cl4–Mo(s)": [2.44], "Cl5–Mo(s)": [2.46], "N6–Mo(s)": [2.12], "O9–Mo(s)": [2.05, 2.18, 2.18, 2.23]}, "own_bonds_Å": {"Mo1–Cl2": 2.36, "Mo1–Cl3": 2.46, "Mo1–Cl4": 2.61, "Mo1–Cl5": 2.49, "Mo1–N6": 2.1, "N6–H7": 1.03, "N6–H8": 1.03, "Mo1–O9": 2.14}, "bader_charge_e": -2.24, "bader_charges_e": {"Mo1": 1.48, "Cl2": -0.54, "Cl3": -0.54, "Cl4": -0.56, "Cl5": -0.54, "N6": -1.14, "H7": 0.38, "H8": 0.36, "O9": -1.14}, "work_function_eV": {"clean": 4.15, "with_it": 5.26}, "d_band_centre_of_the_bonded_atoms_when_clean_eV": -0.33, "moment_of_the_cell_μB": 0.36, "largest_move_of_a_slab_atom_Å": 0.57, "wavenumbers_cm-1": "60 72 94 106 128 139 147 165 180 195 212 238 258 268 282 331 356 442 463 533 571 630 773 819 1504 3311 3391", "poses_and_their_eV_above_it_on_the_structures_mesh": [["Mo to 3 Mo; Cl to 1 Mo (×3); N to 1 Mo; O to 4 Mo", 0.0], ["Mo to 4 Mo; Cl to 1 Mo (×3); N to 1 Mo; O to 4 Mo", 0.09]], "structure_Å": "Mo1 0.00 0.00 1.89; Cl2 0.16 -0.09 4.25; Cl3 1.82 1.64 2.07; Cl4 -1.91 1.74 2.30; Cl5 -1.83 -1.66 2.19; N6 1.34 -1.62 1.93; H7 0.97 -2.39 2.50; H8 2.26 -1.38 2.31; O9 -0.88 0.21 -0.04; Mo(s) 1.01 1.27 -0.20; Mo(s) -1.92 -1.75 -0.27; Mo(s) 1.12 -1.70 -0.18; Mo(s) -2.37 1.62 -0.09; Mo(s) -0.45 -0.32 -2.12"}, "doubts": ["Some of these results are doubtful; see the notes after them."], "notes_on_the_results": {"doubts": ["It has a moment in r²SCAN+rVV10 that differs from rev-vdW-DF2's by over 2 μB, so that energy may include the slab's own magnetism.", "In DFT 1 of its 5 starts didn't stay whole, and the lowest of those became MoO(NH2)Cl3* + Cl*, so this minimum may be a high and short-lived one, whose energy is no guide to how strongly the face binds it."]}, "run_times": ["a search for a fragment's poses with the learned potential PET-MAD (117 atoms): 1,511 s on 16 vCPUs (AMD EPYC).", "relaxations with a learned potential, and not DFT (117 atoms): 35 s on one shared H100.", "rev-vdW-DF2 relaxation of a slab, 6 runs (108 to 117 atoms): 56 to 1,284 s each on 16 vCPUs (AMD EPYC, Intel Xeon).", "rev-vdW-DF2 single point on a slab, with a search for lower electronic states, 3 runs (108 to 117 atoms): 31 to 1,487 s each on 16 vCPUs (AMD EPYC, Intel Xeon).", "r²SCAN+rVV10 single point on a slab, with a search for lower electronic states (108 atoms): 227 s on 16 vCPUs (AMD EPYC).", "optB88-vdW single point on a slab, with a search for lower electronic states (108 atoms): 95 s on 16 vCPUs (Intel Xeon).", "RPBE single point on a slab, with a search for lower electronic states (108 atoms): 122 s on 16 vCPUs (Intel Xeon).", "rev-vdW-DF2 single point on a slab, with a search for lower electronic states (117 atoms): 829 s on 32 vCPUs (Intel Xeon).", "rev-vdW-DF2 force constants of an adsorbate by finite differences in the DFT code, 2 runs (117 atoms): 1,143 to 1,203 s each on 16 vCPUs (AMD EPYC).", "r²SCAN+rVV10 single point on a slab, with a search for lower electronic states (117 atoms): 2,673 s on 32 vCPUs (AMD EPYC).", "optB88-vdW single point on a slab, with a search for lower electronic states (117 atoms): 251 s on 32 vCPUs (AMD EPYC).", "RPBE single point on a slab, with a search for lower electronic states (117 atoms): 358 s on 32 vCPUs (Intel Xeon)."]}